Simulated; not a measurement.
{"property": "formation energy and charge levels of a defect in a 2D semiconductor or insulator", "host": "monolayer MoSe₂ (2H)", "formula": "MoSe2", "defect": "an interstitial of Co inside the layer", "symbol": "Co_i", "series": ["Interstitials in monolayer MoSe₂, with what is put in changing", "Monolayers with Co as an interstitial, with the host changing"], "method": "Plane-wave PAW DFT in our DFT code, on a free-standing monolayer that repeats only in its plane, with no symmetry and no vibrations. r²SCAN+rVV10 made 95 rough relaxations in a cell of 48 sites at one k-point, from different sites, remade bonds, random moves and net spins, and from the lowest neutral shapes among 120 relaxations in the learned potential PET-MAD and in another. r²SCAN+rVV10 relaxed the lowest few at each charge in the main cell of 108 sites at Γ, and HSE06, which has no dispersion here, relaxed the lowest few of those, and each charge's shape at the next. r²SCAN+rVV10 also tried HSE06's lowest. rev-vdW-DF2 relaxed only r²SCAN+rVV10's lowest, or failing that HSE06's. Each of these three functionals has its own lattice, which is held. Forces were brought under 0.025 eV/Å. The charges from −2 to +2 were tried. The screened hybrid is a single point on HSE06's structure. It is r²SCAN with a share of exact exchange that follows the sheet's calculated screening, from 6% at short range to 100% at long range. Spin–orbit coupling is only in the values that name it, which are single points with any moment along the normal. Each listed charge's lowest state in the main cell was tested by our DFT code's search for lower electronic states. A charged cell is corrected to a lone defect by our own form of the dielectric-slab correction (after Komsa and others, Phys. Rev. X 4, 031044), with r²SCAN+rVV10's static polarisabilities and the far atoms' potentials.", "lab_check_and_known_error": "This kind missed its lab check for levels, sites and ionisation energies, and passed it for the type of doping. The levels were measured by tunnelling in Mo and W dichalcogenides on substrates, while these sheets are free, and are themselves uncertain by 0.1 to 0.35 eV. With spin–orbit shifts added, HSE06's one-electron levels missed 21 measured depths by 0.30 eV on average (14% of the gap, against a mark of 10%), mostly by being shallower, and ordered 87% of clearly different pairs rightly. Its charge transition levels missed 12 by 0.29 eV (15%), the screened hybrid's by 0.27 (14%), and both ordered only 55% rightly. HSE06 had the measured type of doping in 24 of 26 cases, and the site, shape or spin in 10 of 14, some of them measured on thicker crystals, and two hosts' ionisation energies missed by 3% on average. Before doubtful measurements were set aside those were 25 of 29, 10 of 15 and, for three hosts, 6%. No formation energy was checked against a measurement. In r²SCAN+rVV10, and mostly in Mo and W dichalcogenides, a cell about twice as large moved formation energies and levels by 0.02 eV on average (under 1% of the mean energy or gap), though a shallow carrier's can move by 0.2. In that functional VASP repeated 49 formation energies to 0.02 eV on average (0.7% of their mean size), and 99 levels to under 0.01 eV (0.3% of the gap). In 59 cases from across this kind, a search with three times the starts found an HSE06 state that was over 0.1 eV lower (4% of a typical gap) at 10 of 195 charges, by up to 0.85 eV, though at none in a Mo or W dichalcogenide.", "definitions": "A defect counts as named while its guests stay near their sites and no other atom leaves its own by most of a bond. Other defects of the same atoms, such as swaps, weren't searched in full. Charge transition levels are thermodynamic, between the lowest shapes and spins found at each charge, and include the weakly screened energy of charging a sheet in vacuum. Of the band gaps, only the screened hybrid's and G₀W₀'s have that energy too, so a level just beyond another method's edge (a negative depth) can be inside a free sheet's gap. The screened hybrid's depths can be a few tenths of an eV too large, as its gap is mostly wider than G₀W₀'s and lacks spin–orbit coupling. A substrate or a dielectric would narrow the gap, and make donors and acceptors shallower. A carrier spreads over the cell if its mean weight on the outer half of the atoms is over 60% of that on all. A charge that is only such a carrier isn't counted, and a method that doesn't hold a charge has no value for its levels. A defect that is positive at mid-gap acts as a donor, and one that is negative as an acceptor, while a neutral one may still be a deep trap. There two charges are given where a level lies within 0.1 eV, and a neutral defect's spread carrier counts as given up. The screening length is 2π times the in-plane polarisability. One-electron levels are Kohn–Sham eigenvalues above that method's valence band, aligned by the far atoms with no charge correction. They're among the ten bands on either side of the last filled one, less those that spread over the cell. Without spin or spin–orbit coupling each holds two electrons. HSE06's solid reservoirs have r²SCAN+rVV10's cells, which are scaled to its own minimum unless they hold layers, chains or molecules. In a limit that is rich in one of the host's elements, the monolayer sets the other's, and no further compound is considered. A method in which the monolayer is unstable against its elements has no such limits. Heights count from the bent sheet, and nearest atoms are in Å from the defect's middle, with z along the normal. Moments are Hirshfeld's. A small v is a vacancy.", "notes": ["The functionals differ over magnetic metals, and HSE06 suits them least, so formation energies from metallic Co are less sure, though the levels don't rest on that. In HSE06, r²SCAN+rVV10 and rev-vdW-DF2 that metal has 2.0, 1.7 and 1.6 μB, and a cohesion of 3.2, 4.9 and 5.2 eV an atom.", "In HSE06 and r²SCAN+rVV10 neutral Co_i is metastable, since the same atoms are lower as another defect, which is described at the end. No barrier between them was calculated, and no other neutral value is of that form.", "In HSE06 the level to the charge +2 lies well inside the valence band, and isn't listed.", "At the charge -2, r²SCAN+rVV10 didn't hold a further electron at the defect.", "In HSE06 the charge +1 is stable over less than 0.15 eV, which is within the method's error."], "host_values": {"lattice_constants_Å": {"HSE06": [3.281], "r²SCAN+rVV10": [3.304], "rev-vdW-DF2": [3.304]}, "bonds_in_HSE06_Å": {"Mo–Se": [2.51]}, "band_gap_eV": {"HSE06": 1.98, "screened hybrid": 2.44, "r²SCAN+rVV10": 1.57, "rev-vdW-DF2": 1.49, "r²SCAN+rVV10 with spin–orbit coupling": 1.46, "G₀W₀ from r²SCAN, on HSE06's structure": 2.18}, "valence_band_from_the_vacuum_eV": {"HSE06": -5.72, "screened hybrid": -5.99, "r²SCAN+rVV10": -5.58, "rev-vdW-DF2": -5.53, "r²SCAN+rVV10 with spin–orbit coupling": -5.48}, "static_screening_length_in_r²SCAN+rVV10_Å": 49.5, "carriers_trapped_by_the_perfect_sheet": {"about": "In the same cells and methods, the sheet with no defect was searched for a pair of holes or of electrons that traps itself, from joined atoms and broken bonds, and in HSE06 for a single carrier, from a few distortions. A positive depth means that they are lower trapped than in the band, and a negative one that the state is metastable. No barrier to trapping was calculated, and none of this was checked against a measurement.", "states": [{"carriers": "an electron", "structure_in_HSE06": "No bond is made or broken. The largest moment is 0.53 μB, on Mo.", "transition": "(0/-1)", "below_the_conduction_band_eV": {"HSE06": -0.29, "screened hybrid": -0.07}}]}, "formation_energy_eV_per_formula_unit": {"HSE06": -2.31, "r²SCAN+rVV10": -2.05, "rev-vdW-DF2": -1.85}}, "formation_energy_when_neutral_eV": {"caution": "Some of these results are doubtful; see the notes after them.", "from hcp Co": {"HSE06": 3.16, "r²SCAN+rVV10": 3.16, "rev-vdW-DF2": 3.01}, "notes_on_the_results": {"caution": ["At the charge 0 the same atoms were 0.8 eV lower as another defect, in HSE06, which isn't counted."]}}, "energy_released_as_the_free_neutral_atom_joins_the_sheet_eV": {"HSE06": 0.08, "r²SCAN+rVV10": 1.73, "rev-vdW-DF2": 2.16}, "charge_with_the_Fermi_level_at_mid_gap": {"HSE06": "0", "screened hybrid": "0", "r²SCAN+rVV10": "0", "rev-vdW-DF2": "0"}, "charges_stable_within_the_gap": {"HSE06": [1, 0, -1], "screened hybrid": [1, 0, -1]}, "charge_transition_levels": [{"transition": "(+1/0)", "caution": "Some of these results are doubtful; see the notes after them.", "from_the_vacuum_eV": {"HSE06": -5.65, "screened hybrid": -5.57, "r²SCAN+rVV10": -5.55, "rev-vdW-DF2": -5.6, "r²SCAN+rVV10 with spin–orbit coupling": -5.54}, "above_the_valence_band_eV": {"HSE06": 0.07, "screened hybrid": 0.41, "r²SCAN+rVV10": 0.03, "rev-vdW-DF2": -0.07, "r²SCAN+rVV10 with spin–orbit coupling": -0.06}, "below_the_conduction_band_eV": {"HSE06": 1.91, "screened hybrid": 2.02, "r²SCAN+rVV10": 1.54, "rev-vdW-DF2": 1.56, "r²SCAN+rVV10 with spin–orbit coupling": 1.52}, "notes_on_the_results": {"caution": ["At the charge +1 the same atoms were 0.4 eV lower as another defect, in r²SCAN+rVV10's rough search, which isn't counted. At the charge 0 the same atoms were 0.8 eV lower as another defect, in HSE06, which isn't counted."]}}, {"transition": "(0/-1)", "caution": "Some of these results are doubtful; see the notes after them.", "from_the_vacuum_eV": {"HSE06": -4.12, "screened hybrid": -4.38, "r²SCAN+rVV10": -4.51, "rev-vdW-DF2": -4.68, "r²SCAN+rVV10 with spin–orbit coupling": -4.51}, "above_the_valence_band_eV": {"HSE06": 1.6, "screened hybrid": 1.61, "r²SCAN+rVV10": 1.07, "rev-vdW-DF2": 0.85, "r²SCAN+rVV10 with spin–orbit coupling": 0.97}, "below_the_conduction_band_eV": {"HSE06": 0.37, "screened hybrid": 0.83, "r²SCAN+rVV10": 0.5, "rev-vdW-DF2": 0.64, "r²SCAN+rVV10 with spin–orbit coupling": 0.49}, "notes_on_the_results": {"caution": ["At the charge 0 the same atoms were 0.8 eV lower as another defect, in HSE06, which isn't counted."]}}], "agreement_of_the_methods": "HSE06, r²SCAN+rVV10 and rev-vdW-DF2 agree on the sign of the formation energy from the elements, and span 0.15 eV, or 5% of the largest. HSE06, screened hybrid, r²SCAN+rVV10 and rev-vdW-DF2 agree on its charge at mid-gap. From the vacuum, the 4 functionals' (+1/0) levels span 0.10 eV, or 5% of HSE06's gap. From the vacuum, the 4 functionals' (0/-1) levels span 0.56 eV, or 28% of HSE06's gap.", "states": [{"charge": 1, "method": "HSE06", "net_spin_μB": 2, "structure": "One Co lies 0.40 Å from the sheet's middle plane, in a hollow, with 3 Mo at 2.26 and 2.28 (×2) Å and 6 Se at 2.37 (×3), 2.65 (×2) and 2.85 Å.", "largest_moments_μB": ["Co 1.52", "Mo 0.09", "Mo 0.08", "Se 0.07", "Se 0.07", "Mo -0.06"], "Bader_charges_e": ["Co +0.23"], "one_electron_levels_in_the_gap_eV": {"HSE06": ["0.12: up, filled, 64% on Mo, 31% on Se, 6% on Co", "1.41: up, empty, 67% on Mo, 23% on Se, 10% on Co", "1.48: up, empty, 68% on Mo, 23% on Se, 9% on Co", "1.23: down, empty, 41% on Mo, 32% on Co, 27% on Se", "1.59: down, empty, 44% on Mo, 31% on Co, 25% on Se", "1.70 (×2): down, empty, 64% on Mo, 24% on Se, 13% on Co"], "r²SCAN+rVV10 with spin–orbit coupling": ["0.10: filled", "0.55: empty", "0.63: empty", "0.99: empty", "1.05: empty", "1.20 (×2): empty"]}, "charge_correction_eV": 0.73, "nearest_atoms": ["Co 0.00 0.00 -0.48", "Mo -1.94 -1.12 -0.17", "Mo 1.98 -1.04 -0.06", "Mo 0.09 2.24 -0.06", "Se 0.00 -1.97 -1.79", "Se -1.71 0.99 -1.79", "Se 1.77 1.02 -1.71", "Se -1.57 0.93 1.44", "Se 0.02 -1.83 1.44", "Se 1.72 0.99 1.56", "Mo -3.29 1.94 -0.08", "Mo 0.04 -3.82 -0.08"], "next_states_found": [{"higher_by_eV": {"HSE06": 0.26}, "net_spin_μB": 4, "structure": "One Co lies in the sheet's middle plane, in a hollow, with 3 Mo at 2.31 Å and 6 Se at 2.47 (×2) and 2.50 (×4) Å."}, {"higher_by_eV": {"HSE06": 0.34}, "net_spin_μB": 0, "structure": "One Co lies 0.36 Å from the sheet's middle plane, in a hollow, with 3 Mo at 2.27 Å and 6 Se at 2.35 (×3) and 2.68 (×3) Å."}]}, {"charge": 0, "method": "HSE06", "net_spin_μB": 1, "structure": "One Co lies 0.97 Å from the sheet's middle plane, in a hollow, with 3 Se at 2.26 Å and 3 Mo at 2.34 Å. The sheet bends by 0.2 Å across the cell.", "largest_moments_μB": ["Co 1.25", "Mo -0.14", "Mo -0.14", "Mo -0.14"], "Bader_charges_e": ["Co +0.12"], "one_electron_levels_in_the_gap_eV": {"HSE06": ["0.06: up, filled, 69% on Mo, 28% on Se", "1.74 (×2): up, empty, 73% on Mo, 24% on Se", "1.77 (×2): down, empty, 72% on Mo, 23% on Se, 6% on Co"], "r²SCAN+rVV10 with spin–orbit coupling": ["0.08: filled", "0.90: empty", "1.29 (×2): empty", "1.34 (×2): empty"]}, "nearest_atoms": ["Co 0.00 0.00 -1.15", "Se 1.84 1.06 -1.92", "Se -1.84 1.06 -1.92", "Se 0.00 -2.13 -1.92", "Mo 0.00 2.16 -0.25", "Mo -1.87 -1.08 -0.25", "Mo 1.87 -1.08 -0.25", "Se -1.60 0.92 1.34", "Se 1.60 0.92 1.34", "Se 0.00 -1.85 1.34"], "next_states_found": [{"higher_by_eV": {"HSE06": 0.7}, "net_spin_μB": 3, "structure": "One Co lies 0.31 Å from the sheet's middle plane, in a hollow, with 3 Mo at 2.30 Å and 6 Se at 2.38 (×2), 2.43, 2.59 (×2) and 2.79 Å."}]}, {"charge": -1, "method": "HSE06", "net_spin_μB": 0, "structure": "One Co lies 0.74 Å from the sheet's middle plane, in a hollow, with 3 Mo at 2.26 Å and 6 Se at 2.28 (×3) and 2.95 (×3) Å.", "Bader_charges_e": ["Co -0.01"], "one_electron_levels_in_the_gap_eV": {"HSE06": ["0.10 (×2): filled, 37% on Co, 32% on Se, 31% on Mo", "0.32: filled, 47% on Mo, 32% on Se, 21% on Co"], "r²SCAN+rVV10 with spin–orbit coupling": ["0.31 (×2): filled", "0.34 (×2): filled", "0.42 (×2): filled"]}, "charge_correction_eV": 0.73, "nearest_atoms": ["Co 0.00 0.00 0.87", "Mo -1.86 -1.07 0.17", "Mo 1.87 -1.07 0.17", "Mo 0.00 2.16 0.17", "Se -1.77 1.03 1.87", "Se 0.00 -2.05 1.87", "Se 1.77 1.03 1.87", "Se 0.00 -1.86 -1.42", "Se -1.61 0.93 -1.42", "Se 1.61 0.93 -1.42"], "next_states_found": [{"higher_by_eV": {"HSE06": 0.22}, "net_spin_μB": 2, "structure": "One Co lies 0.94 Å from the sheet's middle plane, in a hollow, with 3 Se at 2.25 Å and 3 Mo at 2.37 Å. The sheet bends by 0.2 Å across the cell."}]}], "lowest_neutral_shapes_of_the_search": [{"method": "r²SCAN+rVV10, roughly, in the small cell", "above_the_lowest_eV": 0.0, "net_spin_μB": 1, "structure": "One Co lies 0.62 Å from the sheet's middle plane, in a hollow, with 3 Mo at 2.23 and 2.29 (×2) Å and 6 Se at 2.31 (×2), 2.33, 2.83 and 2.92 (×2) Å."}, {"method": "r²SCAN+rVV10, roughly, in the small cell", "above_the_lowest_eV": 0.73, "net_spin_μB": 3, "structure": "One Co lies 0.40 Å from the sheet's middle plane, in a hollow, with 3 Mo at 2.29 and 2.31 (×2) Å and 6 Se at 2.35 (×3), 2.64, 2.66 and 2.85 Å."}, {"method": "r²SCAN+rVV10, roughly, in the small cell", "above_the_lowest_eV": 1.0, "net_spin_μB": 1, "structure": "One Mo lies 0.69 Å along the normal and 1.02 Å sideways from a site of Mo, with 1 Co at 2.18 Å, 6 Se at 2.43 (×2), 2.76 (×2), 2.79 and 2.89 Å and 4 Mo at 2.71 (×2) and 3.60 (×2) Å. From it, that site's other neighbours are 1 Se at 4.41 Å. One Co lies 0.70 Å along the normal and 0.60 Å sideways from a site of Mo, with 3 Mo at 2.18 and 2.85 (×2) Å and 4 Se at 2.23, 2.32 and 2.36 (×2) Å. The sheet bends by 0.1 Å across the cell."}, {"method": "r²SCAN+rVV10, roughly, in the small cell", "above_the_lowest_eV": 2.07, "net_spin_μB": 1, "structure": "One Co lies in the sheet's middle plane, in a hollow, with 3 Mo at 1.96, 2.40 and 2.50 Å and 2 Se at 2.16 Å. Of the host's atoms, these have drawn together: Mo–Mo from 3.30 to 2.87 Å (×2). Of the host's atoms, these have drawn apart: Mo–Se from 2.53 to 3.54 Å (×2)."}], "the_same_neutral_atoms_as_another_defect": {"lower_by_eV": {"HSE06": 0.79, "r²SCAN+rVV10": 0.28}, "method": "HSE06", "net_spin_μB": 1, "structure": "One Co lies 1.21 Å beyond the sheet's outer plane of atoms, in line with a site of Mo along the normal, with 3 Se at 2.33 and 2.35 (×2) Å and 1 Mo at 2.80 Å."}, "run_times": ["r²SCAN+rVV10 single point in our DFT code (48 atoms): 16 s on 4 vCPUs (AMD EPYC).", "r²SCAN+rVV10 rough relaxations of the search, up to eight in turn, in our DFT code, 22 runs (49 atoms): 52 to 3,714 s each on 4 vCPUs (AMD EPYC, Intel Xeon).", "relaxations with a learned potential, and not DFT (49 atoms): 12 s on one shared H100.", "relaxations with the learned potential PET-MAD, and not DFT (49 atoms): 166 s on 16 vCPUs (AMD EPYC).", "r²SCAN+rVV10 single point in our DFT code, 6 runs (108 to 109 atoms): 47 to 366 s each on 16 vCPUs (AMD EPYC, Intel Xeon).", "r²SCAN+rVV10 relaxation in our DFT code, 13 runs (109 atoms): 99 to 812 s each on 16 vCPUs (AMD EPYC, Intel Xeon).", "HSE06 single point in our DFT code (108 atoms): 18 s on one H200.", "HSE06 relaxation in our DFT code, 4 runs (109 atoms): 407 to 1,697 s each on 16 vCPUs (AMD EPYC, Intel Xeon).", "HSE06 relaxation in our DFT code, 2 runs (109 atoms): 20 to 29 s each on one H100.", "HSE06 relaxation in our DFT code, 12 runs (109 atoms): 13 to 42 s each on one H200.", "r²SCAN+rVV10 search for a lower electronic state in our DFT code, 6 runs (109 atoms): 350 to 2,784 s each on 16 vCPUs (AMD EPYC, Intel Xeon).", "HSE06 search for a lower electronic state in our DFT code, 4 runs (109 atoms): 54 to 126 s each on one H200.", "HSE06 search for a lower electronic state in our DFT code (109 atoms): 1,230 s on 32 vCPUs (AMD EPYC).", "screened hybrid single point in our DFT code (108 atoms): 43 s on one H200.", "screened hybrid single point with a search for a lower electronic state in our DFT code (109 atoms): 3,242 s on 32 vCPUs (AMD EPYC).", "rev-vdW-DF2 single point in our DFT code (108 atoms): 30 s on 16 vCPUs (AMD EPYC).", "rev-vdW-DF2 relaxation with a search for a lower electronic state in our DFT code, 4 runs (109 atoms): 100 to 562 s each on 16 vCPUs (AMD EPYC, Intel Xeon).", "r²SCAN+rVV10 spin–orbit single point in our DFT code (108 atoms): 20 s on one H200.", "r²SCAN+rVV10 spin–orbit single point with a search for a lower electronic state in our DFT code (109 atoms): 1,993 s on 32 vCPUs (AMD EPYC).", "screened hybrid single point with a search for a lower electronic state in our DFT code, 3 runs (109 atoms): 57 to 149 s each on one H200.", "r²SCAN+rVV10 spin–orbit single point with a search for a lower electronic state in our DFT code, 3 runs (109 atoms): 23 to 58 s each on one H200."]}